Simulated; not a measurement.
{"series": "Reductive elimination of H–X from MoHX3, in the gas", "what_changes": "the ligand X", "about": "These values are gathered from the members' own records, and the series may have further members that aren't given here. A pair of members is compared in the methods that have both. The methods disagree on it if two put it in opposite orders, each by more than any stated margin, and it's otherwise too close to tell if one is within that margin. Signs are counted likewise. A percentage is null where the mean size is within the margin. Agreement between methods doesn't show that they're right.", "quantities": [{"quantity": "the reaction's enthalpy at 298 K, in kJ/mol", "methods_and_checks": ["Single points, in Gaussian bases, on PBE0-D3(BJ) structures, with shared vibrational and spin–orbit terms. CCSD(T) is in a triple-zeta basis, with MP2's correction to quadruple zeta. A member may never have been made. The check that follows covers only the members that are marked as within it. On 16 measured enthalpies of reductive elimination (of H2, CH4, SiH4 or a halogen, mostly from groups 13 and 14), ωB97M-V is off by a mean of 11 kJ/mol (3.7%), and passes the marks that were set beforehand."], "members": [{"member": "MoHF3 (X = F)", "note": "In ωB97M-V, the saddle is a mixture of spins (⟨S²⟩ is 2.30, against 2.00 for a pure triplet), and its energy isn't corrected for that. Its own record has more doubts.", "ωB97M-V": 208.8, "PBE0-D3(BJ)": 201.6, "r²SCAN-D4": 226.6, "ωB97M(2)": 206.9, "CCSD(T)": 198.3}, {"member": "MoHCl3 (X = Cl)", "note": "In ωB97M-V, the saddle is a mixture of spins (⟨S²⟩ is 2.84, against 2.00 for a pure triplet), and its energy isn't corrected for that. Its own record has more doubts.", "ωB97M-V": 186.1, "PBE0-D3(BJ)": 192.1, "r²SCAN-D4": 214.7, "ωB97M(2)": 194.7, "CCSD(T)": 190.9}, {"member": "MoHBr3 (X = Br)", "note": "ωB97M-V's barrier is 34 kJ/mol below CCSD(T)'s 273 (both electronic), so the main value is unsure. Its own record has more doubts.", "ωB97M-V": 185.3, "PBE0-D3(BJ)": 195.9, "r²SCAN-D4": 217.9, "ωB97M(2)": 202.5, "CCSD(T)": 198.0}, {"member": "MoHI3 (X = I)", "note": "ωB97M-V's barrier is 46 kJ/mol below CCSD(T)'s 267 (both electronic), so the main value is unsure. Its own record has more doubts.", "ωB97M-V": 174.3, "PBE0-D3(BJ)": 191.7, "r²SCAN-D4": 212.8, "ωB97M(2)": 203.9, "CCSD(T)": 199.0}, {"member": "MoH(NMe2)3 (X = NMe2, dimethylamido)", "note": "The methods disagree on the spin of MoH(NMe2)3: the singlet is lower in ωB97M(2). Every value is for the triplet.", "ωB97M-V": 178.0, "PBE0-D3(BJ)": 170.3, "r²SCAN-D4": 182.0, "ωB97M(2)": 175.2, "CCSD(T)": 174.8}], "agreement": {"margin": 4.0, "all methods": {"on_each_member's_sign": {"agree": 5, "disagree": 0}, "on_each_pair's_order": {"agree": 4, "disagree": 1, "too_close_to_tell": 5}}, "PBE0-D3(BJ) against ωB97M-V": {"on_each_member's_sign": {"agree": 5, "disagree": 0}, "on_each_pair's_order": {"agree": 7, "disagree": 0, "too_close_to_tell": 3}, "mean_difference": 3.82, "mean_absolute_difference_as_percent_of_the_mean_size": 5.2, "mean_absolute_difference_in_changes_between_members_as_percent_of_their_mean_size": 88.2}, "r²SCAN-D4 against ωB97M-V": {"on_each_member's_sign": {"agree": 5, "disagree": 0}, "on_each_pair's_order": {"agree": 7, "disagree": 0, "too_close_to_tell": 3}, "mean_difference": 24.3, "mean_absolute_difference_as_percent_of_the_mean_size": 13.0, "mean_absolute_difference_in_changes_between_members_as_percent_of_their_mean_size": 108.7}, "ωB97M(2) against ωB97M-V": {"on_each_member's_sign": {"agree": 5, "disagree": 0}, "on_each_pair's_order": {"agree": 5, "disagree": 1, "too_close_to_tell": 4}, "mean_difference": 10.1, "mean_absolute_difference_as_percent_of_the_mean_size": 6.4, "mean_absolute_difference_in_changes_between_members_as_percent_of_their_mean_size": 108.8}, "CCSD(T) against ωB97M-V": {"on_each_member's_sign": {"agree": 5, "disagree": 0}, "on_each_pair's_order": {"agree": 4, "disagree": 1, "too_close_to_tell": 5}, "mean_difference": 5.7, "mean_absolute_difference_as_percent_of_the_mean_size": 6.0, "mean_absolute_difference_in_changes_between_members_as_percent_of_their_mean_size": 111.9}}}, {"quantity": "the saddle point's enthalpy over the separate reactants at 298 K, in kJ/mol", "methods_and_checks": ["Single points, in Gaussian bases, on PBE0-D3(BJ) structures, with shared vibrational and spin–orbit terms. CCSD(T) is in a triple-zeta basis, with MP2's correction to quadruple zeta. A member may never have been made. The check that follows covers only the members that are marked as within it. A check on 9 measured activation energies (of β-hydride elimination from alkyls of B, Al and Ga, and of the decay of SiH4, Si2H6 and GeH4) missed its marks, as only 5 gave a saddle in PBE0. With ωB97M-V added for such saddles, 9 of the same cases give one, and ωB97M-V is off by a mean of 10 kJ/mol (6.3%), and most on Si2H6, whose saddle lies under its products. Its changes between like molecules are 83% off, and too few are clear for a verdict."], "members": [{"member": "MoHF3 (X = F)", "note": "The saddle is a triplet, and leads to products of that spin or to their complex. Reaching the quintet product needs a change of spin, and a saddle in that spin may lie lower. In ωB97M-V, the saddle is a mixture of spins (⟨S²⟩ is 2.30, against 2.00 for a pure triplet), and its energy isn't corrected for that. CCSD(T) is unsure for the saddle, whose T1 diagnostic is 0.041.", "ωB97M-V": 270.6, "PBE0-D3(BJ)": 273.4, "r²SCAN-D4": 288.2, "ωB97M(2)": 278.9, "CCSD(T)": 278.5}, {"member": "MoHCl3 (X = Cl)", "note": "The saddle is a triplet, and leads to products of that spin or to their complex. Reaching the quintet product needs a change of spin, and a saddle in that spin may lie lower. In ωB97M-V, the saddle is a mixture of spins (⟨S²⟩ is 2.84, against 2.00 for a pure triplet), and its energy isn't corrected for that. Its own record has more doubts.", "ωB97M-V": 241.3, "PBE0-D3(BJ)": 249.0, "r²SCAN-D4": 262.4, "ωB97M(2)": 255.1}, {"member": "MoHBr3 (X = Br)", "note": "PBE0-D3(BJ) gave no saddle here that could be followed down to both sides, so for this barrier the structures and vibrations of the saddle and the reactants are ωB97M-V's. The saddle is a triplet, and leads to products of that spin or to their complex. Reaching the quintet product needs a change of spin, and a saddle in that spin may lie lower. ωB97M-V's barrier is 34 kJ/mol below CCSD(T)'s 273 (both electronic), so the main value is unsure. In ωB97M-V, the saddle is a mixture of spins (⟨S²⟩ is 2.63, against 2.00 for a pure triplet), and its energy isn't corrected for that. The DFT code warned of the saddle in CCSD(T) (excited root, other roots), so that method's value is less sure.", "ωB97M-V": 235.8, "PBE0-D3(BJ)": 252.8, "r²SCAN-D4": 272.1, "ωB97M(2)": 258.1, "CCSD(T)": 270.0}, {"member": "MoHI3 (X = I)", "note": "PBE0-D3(BJ) gave no saddle here that could be followed down to both sides, so for this barrier the structures and vibrations of the saddle and the reactants are ωB97M-V's. The saddle is a triplet, and leads to products of that spin or to their complex. Reaching the quintet product needs a change of spin, and a saddle in that spin may lie lower. ωB97M-V's barrier is 46 kJ/mol below CCSD(T)'s 267 (both electronic), so the main value is unsure. In ωB97M-V, the saddle is a mixture of spins (⟨S²⟩ is 2.76, against 2.00 for a pure triplet), and its energy isn't corrected for that. The DFT code warned of the saddle in CCSD(T) (excited root, large singles, other roots, reference not lowest), so that method's value is less sure.", "ωB97M-V": 217.6, "PBE0-D3(BJ)": 235.9, "r²SCAN-D4": 254.6, "ωB97M(2)": 249.3, "CCSD(T)": 263.5}, {"member": "MoH(NMe2)3 (X = NMe2, dimethylamido)", "note": "The saddle is a triplet, and leads to products of that spin or to their complex. Reaching the quintet product needs a change of spin, and a saddle in that spin may lie lower. In enthalpy the saddle lies below the separate products, so parting those takes more than this barrier. The methods disagree on the spin of MoH(NMe2)3: the singlet is lower in ωB97M(2). Every value is for the triplet.", "ωB97M-V": 170.7, "PBE0-D3(BJ)": 165.2, "r²SCAN-D4": 167.8, "ωB97M(2)": 165.5, "CCSD(T)": 161.4}], "agreement": {"margin": 4.0, "all methods": {"on_each_member's_sign": {"agree": 5, "disagree": 0}, "on_each_pair's_order": {"agree": 9, "disagree": 1}}, "PBE0-D3(BJ) against ωB97M-V": {"on_each_member's_sign": {"agree": 5, "disagree": 0}, "on_each_pair's_order": {"agree": 9, "disagree": 0, "too_close_to_tell": 1}, "mean_difference": 8.06, "mean_absolute_difference_as_percent_of_the_mean_size": 4.5, "mean_absolute_difference_in_changes_between_members_as_percent_of_their_mean_size": 27.7}, "r²SCAN-D4 against ωB97M-V": {"on_each_member's_sign": {"agree": 5, "disagree": 0}, "on_each_pair's_order": {"agree": 9, "disagree": 1}, "mean_difference": 21.8, "mean_absolute_difference_as_percent_of_the_mean_size": 10.1, "mean_absolute_difference_in_changes_between_members_as_percent_of_their_mean_size": 44.1}, "ωB97M(2) against ωB97M-V": {"on_each_member's_sign": {"agree": 5, "disagree": 0}, "on_each_pair's_order": {"agree": 9, "disagree": 0, "too_close_to_tell": 1}, "mean_difference": 14.2, "mean_absolute_difference_as_percent_of_the_mean_size": 7.2, "mean_absolute_difference_in_changes_between_members_as_percent_of_their_mean_size": 39.3}, "CCSD(T) against ωB97M-V": {"on_each_member's_sign": {"agree": 4, "disagree": 0}, "on_each_pair's_order": {"agree": 6, "disagree": 0}, "mean_difference": 19.7, "mean_absolute_difference_as_percent_of_the_mean_size": 10.9, "mean_absolute_difference_in_changes_between_members_as_percent_of_their_mean_size": 60.4}}}]}